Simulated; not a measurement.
{"fragment": "SiH3SiH2SiH2", "formula": "Si3H7", "face": "HfSi(210)", "about": "Part of a network of reactions for the thermal atomic layer deposition of HfSi on itself. The slab was cut from the crystal at rev-vdW-DF2's lattice (a = 6.878, b = 3.778, c = 5.234 Å), and is 6.0 Å thick, with its lowest 42% of atoms held and Si outermost. In rev-vdW-DF2 it had the lowest surface energy of 39 endings of 9 low-index faces that aren't polar, each in its smallest cell, at chemical potentials midway between those of the film's equilibria with its two neighbouring solids. In rev-vdW-DF2's tests of this slab with Cl, CO and an adatom, a finer k-mesh than the energies' moved an energy of adsorption by up to 0.004 eV (0.2%), a wider cell (where the site was the same) by 0.009 eV (0.5%), and more held layers by 0.07 eV (4.1%), where the percentages are of those energies' mean size.", "method": "Plane-wave PAW DFT. rev-vdW-DF2 made the structures and vibrations, from starts that learned potentials proposed, and r²SCAN+rVV10, optB88-vdW and RPBE are single points on those structures. optB88-vdW is close kin to rev-vdW-DF2, so their agreement shows little, and RPBE has no dispersion, so it binds large fragments too weakly. A star marks what is adsorbed. Each fragment is alone in its cell on a clean face, where a film that grows is crowded and rough. Energies are electronic, with no zero-point energy unless they say so. The slab is Hf24Si24, with its lowest 20 atoms held, in a cell of 1.07 nm² by 22.5 Å, with a dipole correction. Its k-mesh is 2×2 shifted for structures and 3×3 for energies, which are extrapolated from a Gaussian smearing of 0.2 eV. Each energy had a search for lower electronic states. rev-vdW-DF2's also tested for a magnet, and the other methods have spin only where it found one. Free molecules and solids were relaxed in rev-vdW-DF2 too, in cells and meshes of their own, and each method has one cutoff for them and the slab. Atoms count as bonded within 1.22 times the sum of their covalent radii plus 0.1 Å, and hollows of different stacking aren't told apart. Wavenumbers are with the slab held still, so by the reduced mass the stretch of a bond to one of its atoms is too low, by up to about half where that atom is much the lighter.", "search": "The learned potential PET-MAD relaxed 112 starts, which were made by docking it at random sites. It then tried 64 changes to the lowest. Another learned potential relaxed 144 more starts. DFT relaxed 6 of the proposed structures. Its state came from none of those searches' starts, but from a second search or a saddle's descent.", "known_errors": ["Against 9 binding energies of H, O and small molecules on Ru, Rh and Ir, derived from measurements, the mean absolute error was 0.33 eV (29% of the mean size) in rev-vdW-DF2, 0.49 (43%) in r²SCAN+rVV10, 0.33 (29%) in optB88-vdW and 0.29 (25%) in RPBE. In rev-vdW-DF2, all of them were too strong. RPBE's error is mostly that of NH₃ and two alkanes, which it binds too weakly or not at all. In rev-vdW-DF2, 7 differences between them of over 0.2 eV (0.61 on average) were 25% off, and 100% had the right sign. So rev-vdW-DF2 missed our pass mark (0.2 eV and 25%, with differences under 50% off and 85% right in sign). Trends between faces are barely tested. No measured case had a halogen, a precursor or a large ligand, or was on Mo or a compound.", "A random 75 early fragments were searched again, about three times as hard and from another seed. In rev-vdW-DF2 that found a state over 0.1 eV lower (3% of a mean formation energy) in 6 of them, by at most 0.8 eV. The larger ones among them had had about 50 to 65 starts on PET-MAD, where later ones have 112."], "first_starts_that_became_something_else_on_PET-MAD": {"SiH2SiH2SiH2* + H*": 3, "SiH3SiHSiH2* + H*": 3, "SiH3SiH2* + SiH2*": 1}, "in_rev-vdW-DF2": {"bonded": "Si to 1 Hf and 1 Si; H to 1 Hf (×3); Si to 2 Hf; Si to 2 Hf and 1 Si", "bonds_to_the_slab_Å": {"Si1–Si(s)": [2.41], "Si1–Hf(s)": [2.86], "H3–Hf(s)": [2.07], "Si4–Hf(s)": [2.77, 2.85], "H6–Hf(s)": [2.03], "Si7–Hf(s)": [2.8, 2.87], "Si7–Si(s)": [2.91], "H9–Hf(s)": [2.0]}, "own_bonds_Å": {"Si1–H2": 1.5, "Si1–H3": 1.59, "Si1–Si4": 2.39, "Si4–H5": 1.51, "Si4–H6": 1.62, "Si4–Si7": 2.81, "Si7–H8": 1.5, "Si7–H9": 1.62, "Si7–H10": 1.5}, "bader_charge_e": -1.01, "bader_charges_e": {"Si1": 1.0, "Si4": 0.97, "Si7": 1.5}, "work_function_eV": {"clean": 4.4, "with_it": 4.64}, "d_band_centre_of_the_bonded_atoms_when_clean_eV": 1.39, "largest_move_of_a_slab_atom_Å": 0.24, "wavenumbers_cm-1": "119 122 162 185 225 243 249 270 380 411 423 447 488 570 624 657 679 705 795 897 1154 1239 1257 1480 1549 1623 2037 2064 2075 2086", "poses_and_their_eV_above_it_on_the_structures_mesh": [["Si to 1 Hf and 1 Si; H to 1 Hf (×3); Si to 2 Hf; Si to 2 Hf and 1 Si", 0.0], ["Si to 2 Hf and 2 Si; H to 1 Hf (×3); Si to 2 Hf and 1 Si; Si to 1 Hf", 0.24], ["Si to 2 Hf and 1 Si; H to 1 Hf (×3); Si to 2 Hf; Si to 1 Hf", 0.4], ["Si to 2 Hf and 1 Si (×2); H to 1 Hf (×3); Si to 2 Hf", 0.42], ["Si to 2 Hf and 1 Si (×3); H to 1 Hf (×4)", 0.45], ["Si to 2 Hf and 1 Si (×2); H to 1 Hf (×4); Si to 1 Hf", 0.54]]}, "run_times": ["a search for a fragment's poses with the learned potential PET-MAD (58 atoms): 300 s on 16 vCPUs (Intel Xeon).", "relaxations with a learned potential, and not DFT (58 atoms): 21 s on one shared H100.", "rev-vdW-DF2 relaxation of a slab, 7 runs (48 to 58 atoms): 35 to 110 s each on 16 vCPUs (AMD EPYC, Intel Xeon).", "rev-vdW-DF2 single point on a slab, with a search for lower electronic states, 3 runs (48 to 58 atoms): 25 to 282 s each on 16 vCPUs (AMD EPYC, Intel Xeon).", "r²SCAN+rVV10 single point on a slab, with a search for lower electronic states, 2 runs (48 to 58 atoms): 90 to 100 s each on 16 vCPUs (AMD EPYC).", "optB88-vdW single point on a slab, with a search for lower electronic states, 2 runs (48 to 58 atoms): 50 to 62 s each on 16 vCPUs (AMD EPYC).", "RPBE single point on a slab, with a search for lower electronic states, 2 runs (48 to 58 atoms): 24 to 88 s each on 16 vCPUs (AMD EPYC, Intel Xeon).", "rev-vdW-DF2 force constants of an adsorbate by finite differences in the DFT code, 2 runs (58 atoms): 271 to 398 s each on 16 vCPUs (AMD EPYC)."]}